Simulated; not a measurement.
{"formula": "GeO2", "space_group": "P4_2/mnm", "property": "a calculation that gave no result", "of": {"calculation": "a search for hops in a learned potential", "settings": {"ion": "O", "by": "interstitial"}}, "method": {"name": "a search for hops in a learned potential, for the crystal as relaxed in r²SCAN", "program": "UPET 0.3.1, and the DFT code"}, "notes": ["The remaining notes are on the crystal's structure and ground state.", "The gap in r²SCAN is typically 20 to 30% too narrow, by our tests."], "structure": {"cell": {"a": 4.411, "c": 2.87}, "sites": [["Ge", "2a", 0, 0, 0], ["O", "4f", 0.306, 0.306, 0]], "relaxed_in": "r²SCAN", "starting_structure": "a measured one from the Crystallography Open Database"}, "ground_state": {"method": "r²SCAN", "program": "dft", "energy_above_hull_meV_per_atom": 0, "magnetic_order": "none"}, "notes_on_the_results": {"notes": ["No barrier is given for interstitial O, since the search in the learned potential failed to reach the saddle of a hop that may decide the barrier, and a second search, in PET-OMat, gave no sound path either. So DFT had no sound path to calculate. The search ran in the learned potential PET-MAD, in a supercell of 72 atoms that repeats every 8.8 Å, with the crystal's lattice held. The interstitial and its saddles were then relaxed again in a cell of 288 atoms (12.5 Å), whose energies are given. The potential has no notion of charge. The interstitial can rest in several forms. Form A is at (0.21, 0.42, 0.18), with 1 Ge at 1.77 Å and 1 O at 1.45 Å. Form B, which is 0.21 eV higher, is at (0.10, 0.35, 0.00), with 1 Ge at 1.79 Å and 1 O at 1.41 Å. Energies are counted from the interstitial's lowest form. The interstitial's lowest hops are one from form A to form A, in which 2 atoms move together, by 0.83 and 0.83 Å, with its saddle at 0.03 eV; one from form A to form B, in which 2 atoms move together, by 0.93 and 0.83 Å, at 0.28 eV; another from form A to form A, in which 2 atoms move together, by 0.83 and 0.83 Å, at 0.85 eV; one from form A to form B, in which 2 atoms move together, by 2.06 and 0.83 Å, at 0.85 eV. Of 40 candidate hops, 20 were followed to a saddle, and 16 of those proved to be several hops in a row. As the potential relaxes them, without DFT, the hops that it followed to a saddle cross the crystal in all three directions at 0.85 eV, which is at best an upper limit. That figure doesn't count as a value. Halfway along, and roughly relaxed by the potential in the smaller cell, one hop whose saddle wasn't reached lies at 0.31 eV. The search broke down there, so that is no result. Every barrier, place, length and energy here, but the perfect crystal's, comes from structures that the learned potential relaxed and DFT didn't. Fixed settings of the search for hops, unless a run says otherwise: BFGS relaxes the defect's forms to 0.015 eV/Å or for 150 steps, whichever comes first. A band starts with 5 to 9 images between its ends, and has springs of 1 eV/Å² and the improved tangent. FIRE moves it to 0.3 eV/Å or for 25 steps, and then, with its top image climbing and looser limits for the others, to 0.04 eV/Å or for 80 steps. A band that passes a resting place is split there. A top image that hasn't settled is then moved on its own, by BFGS. A hop is given up if its ends relax to other places, if over 0.12 eV/Å is left on its top image, or if an atom jumps over 2.2 Å between images. In a larger cell BFGS relaxes each form and saddle to 0.01 eV/Å or for 110 steps, with a saddle kept from moving along its band. Any band still running 120 minutes into the search is stopped, and so is any relaxation at 180 minutes. Within one search, any second potential only recalculates the energies, with no atom moved, and its figures aren't given here."]}, "run_times": {"this_calculation": ["The learned potential PET-MAD, relaxations and nudged elastic bands for an interstitial's hops (73 atoms, at least 20 paths, minima and saddles relaxed again with 289 atoms): 55 min on 16 vCPUs (AMD EPYC).", "The learned potential PET-OMat, relaxations and nudged elastic bands for an interstitial's hops (73 atoms, at least 12 paths, minima and saddles relaxed again with 289 atoms): 29 min on 16 vCPUs (AMD EPYC).", "Together these used 23 vCPU-hours."]}}